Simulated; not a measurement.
{"formula": "Cu2F3", "space_group": "Imm2", "property": "magnetic ground state among collinear orders", "method": {"name": "r²SCAN+U (U = 3 eV on Cu)", "program": "dft", "known_error": "It can choose the wrong order, or give one to a crystal that really has none, and on three antiferromagnets of divalent Cu in our tests, r²SCAN with a U made the strongest coupling 1.3 to 1.9 times the measured one. Its competing phases and elements may have used one too. Put on one zero, their energies agreed within 0.13 meV per atom in nine of ten, but about one magnetic run in fifty ended in another state."}, "notes": ["The moments are spins alone, and a site's is that within a sphere whose radius is about 0.4 of its atom's shortest bond.", "A label such as F1 counts that element's sites, in the structure's order."], "caution": "Some of these results are doubtful; see the notes after them.", "structure": {"cell": {"a": 4.037, "b": 9.547, "c": 3.177}, "sites": [["Cu", "4d", 0, 0.1537, 0], ["F", "2a", 0, 0, 0.4216], ["F", "4d", 0, 0.3102, 0.5742]], "relaxed_in": "r²SCAN+U (U = 3 eV on Cu)", "starting_structure": "a calculated one from the Open Quantum Materials Database"}, "values": {"magnetic_order": "ferromagnetic", "kind_of_order_is_decided_in_this_method": false, "net_moment_μB_per_formula_unit": 1.0, "magnetisation_T": 0.19, "site_moments_μB": {"Cu": 0.42, "F1": 0.05, "F2": 0.07}, "spin_polarisation_at_fermi_level_percent": -100, "whole_band_gap_of_the_insulating_spin_eV": 2.84, "list_of_orders": [{"order": "parallel spins", "energy_meV_per_magnetic_atom": 0}, {"order": "spins opposed in all of the Cu–Cu pairs at 2.94 Å, none at 3.16 Å, none at 4.04 Å, all at 4.33 Å and all at 6.61 Å", "energy_meV_per_magnetic_atom": 3.6}, {"order": "spins opposed in all of the Cu–Cu pairs at 2.94 Å, half at 3.16 Å, none at 4.04 Å, none at 4.33 Å and none at 6.61 Å", "energy_meV_per_magnetic_atom": 5.5}, {"order": "spins opposed in none of the Cu–Cu pairs at 2.94 Å, half at 3.16 Å, none at 4.04 Å, all at 4.33 Å and none at 6.61 Å", "energy_meV_per_magnetic_atom": 7.9}, {"order": "spins opposed in none of the Cu–Cu pairs at 2.94 Å, half at 3.16 Å, all at 4.04 Å, all at 4.33 Å and none at 6.61 Å", "energy_meV_per_magnetic_atom": 61}]}, "ground_state": {"method": "r²SCAN+U", "program": "dft", "energy_above_hull_meV_per_atom": 147}, "notes_on_the_results": {"notes": ["By their coarse meshes of k-points, the list's energies can be several meV off.", "The polarisation is averaged over about 0.1 eV, and is negative since it favours the minority spin.", "Another structure of this formula, one built by analogy with a form of Ag₂F₃, in space group C2/c, lies 22 meV per atom below the crystal.", "The lowest calculated mixture of competing phases rests on the fitted energy of Cu, with which that metal's compounds are usually off by 0.1 eV for each of its atoms, and seldom by over 0.3. Alloys and other metal-rich compounds of Cu are left out in r²SCAN+U, and one of them might lower the mixture.", "The magnetic order is undecided, since the lowest states are too close to rank with confidence. One of them has opposed spins and no net moment, and the values are for another. The pairs that F bridges at over 140° are Cu–F–Cu at 4.04 Å (157°) and 4.33 Å (171°).", "This is the lowest state found from 12 collinear starts. The list's distances and energies, per Cu, are from rougher runs with fewer k-points, on the structure relaxed from parallel spins. With the two compared states relaxed and with the full k-points, the best other state lies 3.8 meV per Cu higher. The list leaves out further states, from +8.0 up.", "The electrons with a U may settle in several states, and this is the lowest that a search found in this cell.", "It is a half-metal, with its gap in the majority spin.", "The crystal comes out as a metal with its U, which suits insulators: a U favours moments, and an order of charges or orbitals that would open a gap can be missed."]}}